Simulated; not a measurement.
{"film": "amorphous In–Ga oxide (In:Ga = 1:2)", "defect": "one or two trapped holes", "series": "Trapped holes in amorphous In–Ga oxide (In:Ga = 1:2), from site to site", "method": "Plane-wave PAW DFT in our DFT code, at the one k-point (¼, ¼, ¼) and at the film's own fixed lattice. r²SCAN found the structures, with the middle of a smooth cutoff at 330 eV in the searches and then at 540 eV. HSE06, DD-PBE0 and HISS are single points at those structures, at 510 eV. DD-PBE0 has 1/ε∞ = 0.284 of exact exchange, by the film's calculated ε∞, and HISS is a double range-separated hybrid. An even number of electrons was relaxed without spin, and then tested for a lower magnetic state in r²SCAN, but not in the hybrids. \"HSE06, relaxed\" is no single point, but has each structure converged again in HSE06. At each charge DFT relaxed starting structures about the site. Where a first round of those gave a form of the wanted sort, with an even number of electrons, a learned potential proposed more. The lowest form of that sort was taken, which needn't be the lowest in the cell. Where hops were searched, it then settled, step by step, into any lower minimum that it reaches with its charge kept, either over less than 0.2 eV or, if that minimum is no hop away, by a way no higher than its lowest hop. The film wasn't annealed about it. No atom comes or goes, and charge 0 is the perfect film. At +2 two O are bonded, as a peroxide. The first starts lay within about 3.5 Å of the chosen O, and were followed wherever they relaxed to. At +1 one hole is trapped, within 4.2 Å of the chosen O, and may lie on other atoms. A single hole counts as trapped if two atoms have at least 0.45 of its spin in r²SCAN, by Hirshfeld's moments. r²SCAN tends to spread a hole, and to distort the film too little about it. It may find none where a hybrid would, and the hybrids' single points may bind one too weakly. That, or a missed form, would make the correlation energy U too low. So a hole was also relaxed in HSE06 directly, with the metals pushed back from one O near the defect, and the spin set there. It began from r²SCAN's lowest minimum, or from the form with no hole, and r²SCAN's starts may include its result. In \"HSE06, relaxed\", levels and comparisons between sites take the lower of the two forms, unless that hole went over 4.2 Å away. Where it's over 0.1 eV the lower, those comparisons leave out the other methods' values that involve this charge, as a film's means always do. They leave out those values in every method where HSE06's hole didn't stay at the defect, and r²SCAN's lies over 0.2 eV above one that spread or went elsewhere. A formation energy has the Fermi level at the same method's conduction edge and has Kumagai and Oba's correction for a charge's images. A level (q/q′) is the Fermi level at which those charges' lowest forms tie. Unless they say otherwise, levels are counted from the same method's conduction edge in the perfect cell, with its atoms at rest, so a positive one is in the band. The valence edge is that cell's highest filled level, and a level under it means that the holes would rather be in the band. Two charges' forms may lie at different places, and what is calculated from both then includes the energy of that move. The edges are from a 2×2×2 mesh through Γ. Electrons that spread over more than a quarter of the atoms are the band's, and give no value. Atoms' charges and spins, lengths and harmonic wavenumbers are r²SCAN's, the last with all but the defect's own atoms held. A free energy adds the ideal gases, those atoms' modes and an O₂'s spin states, less the chosen O's three modes for each O of the film that those atoms include or replace, and no other change in the film's vibrations or edges. To see whether the glass itself had relaxed, each of r²SCAN's forms was undone and relaxed, which can miss a gain. A form one hop away wasn't, and may include one. It's the end of a hop that was recorded, and others may end lower. In, Ga and Zn count as bonded to O, F or N within 2.65, 2.35 and 2.5 Å, and to Cl within 0.35 more. Two anions are bonded within 2.1 Å, or 2.3 with Cl. A metal's count of O leaves out an added O₂. Its bond to O is broken or made if it passes that length by 0.15 Å on both sides. Coordinates are in Å from the middle of the defect's anions, or from the O that has most of a lone hole, as are a form's distances to the chosen site and to other forms. The film's change leaves out any atom that is added or taken out, with its bonds.", "film's_making": "The film is modelled by 8 cubic, periodic and stoichiometric cells of 180 atoms, with no surface and no hydrogen of their own. A learned potential cooled each from a melt, at 10 K/ps from 1,900 to 700 K, at no pressure. r²SCAN relaxed the cells to zero pressure, though a cube keeps a shear stress of about 1 GPa, and aged them: it put a vacancy (neutral, and +2) or a proton at each O, or a hydride beside each metal atom, relaxed, undid that and relaxed again, and kept any form that was over 0.04 eV lower with no O–O or metal–metal bond. A wider search can still find lower ones. A sputtered or ALD film isn't made so, and its structure may differ.", "known_errors": "At 30 sites of ten such defects in three compositions, r²SCAN's search was repeated with up to twice the starts and other random shakes. Of their 55 forms, 51 kept their energy within 0.05 eV. The other four differed by 0.3 to 0.5 eV (20 to 35% of r²SCAN's mean gap), two each way, so a search can miss a lower form. In cells four times as large, relaxed again in r²SCAN at the lower cutoff and with no new search, 55 formation energies moved by 0.13 eV, and 39 levels by 0.12 (root mean squares; both about 9% of that gap). Those of charged added O, of two holes and of two trapped electrons moved by up to 0.5. One lone hole spread further there. At the same structures, 16 r²SCAN levels differed in VASP by 0.04 eV, and 47 formation energies by 0.08 (root mean squares; 3 and 6% of that gap). From each method's conduction edge, 27 two-electron levels of added O, and of N, F or Cl in an O's place, lay on average 0.60 eV higher in r²SCAN than in the RPA with G₀W₀'s edge, and 0.42 higher in HSE06 (20 and 14% of G₀W₀'s gap). DD-PBE0's and HISS's differed from the RPA's by 2 and 4% of it (root mean squares).", "lab_check": "No energy or level of this defect in an amorphous film was compared with a measurement, so those and their trends with composition are unchecked. We found no sound measured energy of a peroxide of In, Ga or Zn. In crystals, the enthalpies of making Li₂O₂, SrO₂ and BaO₂ from their metals' oxides and O₂ were compared with measured ones, at 298 K and with r²SCAN's harmonic modes. HSE06's were too high by 0.29 eV for each added O (a root mean square; 49% of their size), which misses our bar of 0.2 eV, DD-PBE0's by 49%, HISS's by 41% and r²SCAN's by 27%. HSE06's changes between metals were off by 17% of the measured changes, within our bar of 50%. In crystalline β-Ga₂O₃ a spin resonance is put down to a hole that traps itself on one O, though that is disputed. r²SCAN's search found none there, which is a miss. HSE06's direct relaxation was added after that, and so doesn't count, but traps one, with its level 0.14 eV (3% of the gap) over the valence edge. HSE06's gap of amorphous InGaZnO₄ is 21% under measured ones, and DD-PBE0's and HISS's are 8 to 9% over.", "cell": {"atoms": "In24 Ga48 O108", "side_Å": 13.07, "film's_density_g/cm³": 5.82}, "site": "cell 6, site 169, an O that was chosen for having the largest share of its cell's highest filled level in r²SCAN", "that_O_in_the_perfect_film": {"its_metals_(and_how_many_O_each_has)": "Ga at 1.84 Å (4 O), Ga at 1.87 Å (5 O), Ga at 1.89 Å (6 O)", "Bader_charge_e": -1.3, "electron's_potential_energy_over_the_mean_at_O_eV": 0.43, "atoms_within_3.5_Å_of_it_xyz": "O 0.00 0.00 0.00; Ga -0.18 1.14 -1.44; Ga -0.13 -0.04 1.86; Ga 1.85 -0.29 -0.23; O 1.47 -1.28 1.57; O 1.64 0.86 -1.88; O -0.57 2.61 -0.35; O 1.10 -2.10 -1.34; O -1.88 0.57 1.94; O -1.43 -2.35 0.59; O 2.33 1.51 0.50; O -1.38 -1.35 -2.34; In 0.56 -3.05 0.53; O 0.89 1.21 2.90; Ga -2.27 -2.28 -1.07; O -1.25 1.45 -2.83"}, "cell's_gap_eV": {"r²SCAN": 1.98, "HSE06": 3.03, "DD-PBE0": 4.06, "HISS": 4.0, "HSE06, relaxed": 3.09}, "calculated_static_permittivity_in_the_correction": 12.8, "charges": [{"charge": "+2", "starting_structures": "48, of which 1 shared their charge with a band, or had no bond to hold it", "it_is": "a peroxide ion", "bonds": ["O–O at 1.463 Å"], "its_anions": [{"atom": "O", "its_metals_(and_how_many_O_each_has)": "Ga at 1.91 Å (5 O), In at 2.36 Å (6 O)", "Bader_charge_e": -0.69}, {"atom": "O", "its_metals_(and_how_many_O_each_has)": "Ga at 1.91 Å (4 O), Ga at 2.11 Å (5 O)", "Bader_charge_e": -0.72}], "from_the_chosen_site_Å": 1.77, "film's_change": {"furthest_move": "O by 1.08 Å", "move_over_0.5_Å": "2 O, 1 Ga and 1 In", "bonds_broken": "2 In–O and 4 Ga–O", "bonds_made": "3 In–O and 1 Ga–O"}, "atoms_within_3.5_Å_xyz": "O -0.09 0.72 0.04; O 0.09 -0.72 -0.04; Ga 0.16 -1.19 -1.89; Ga 1.56 1.68 0.12; Ga 0.30 -1.62 1.85; O -1.45 -1.16 1.98; O -0.81 0.08 -2.73; O 2.83 -0.08 0.42; In -0.96 2.23 -1.55; O 1.98 -1.21 -1.88; Ga 2.49 -1.84 -0.19; O 0.33 3.17 -0.09; O 1.44 -0.47 2.87; O 2.34 1.77 -1.52; Ga -2.97 -0.23 1.51; O 1.57 -2.75 1.12", "its_own_atoms'_wavenumbers_cm⁻¹": [913, 576, 482, 323, 297, 236], "formation_energy_eV": {"r²SCAN": 3.63, "HSE06": 3.98, "DD-PBE0": 4.87, "HISS": 4.86, "HSE06, relaxed": 4.01}, "of_which_the_images'_correction_in_r²SCAN_eV": 0.39}, {"charge": "+1", "starting_structures": "11", "atoms_with_at_least_0.1_of_the_hole's_spin": [{"atom": "O", "its_metals_(and_how_many_O_each_has)": "Ga at 1.96 Å (5 O), In at 2.27 Å (7 O), In at 2.32 Å (6 O)", "Bader_charge_e": -0.99, "spin": 0.55}, {"atom": "O", "its_metals_(and_how_many_O_each_has)": "Ga at 1.99 Å (5 O), Ga at 2.05 Å (5 O), In at 2.27 Å (7 O), In at 2.30 Å (6 O)", "Bader_charge_e": -1.21, "spin": 0.2, "from_the_first_Å": 2.44}, {"atom": "O", "its_metals_(and_how_many_O_each_has)": "Ga at 1.87 Å (4 O), Ga at 1.89 Å (5 O), Ga at 1.93 Å (5 O)", "Bader_charge_e": -1.22, "spin": 0.14, "from_the_first_Å": 2.63}], "from_the_chosen_site_Å": 2.77, "film's_change": {"furthest_move": "In by 0.20 Å"}, "atoms_within_3.5_Å_xyz": "O 0.00 0.00 0.00; Ga -0.83 -0.05 -1.78; In 2.15 -0.67 -0.23; In -0.43 -0.94 2.08; O 0.77 -1.31 -1.91; Ga 0.98 2.00 1.27; O -0.90 2.08 1.33; O -2.36 0.86 -0.98; O 1.53 -1.43 1.72; O 2.61 1.25 0.81; O -0.07 1.31 -2.77; O -2.38 -0.15 1.96; O 0.73 3.02 -0.47; O 0.55 0.93 2.97; Ga -3.22 -0.09 0.31; Ga -1.10 3.29 -0.09; O 2.81 0.59 -1.95; O -1.37 -2.80 1.52", "formation_energy_eV": {"r²SCAN": 2.0, "HSE06": 2.49, "DD-PBE0": 2.97, "HISS": 3.07, "HSE06, relaxed": 2.48}, "of_which_the_images'_correction_in_r²SCAN_eV": 0.11, "the_hole_as_it_relaxed_in_HSE06_directly,_with_that_method's_lengths_and_spins": {"atoms_with_at_least_0.1_of_the_hole's_spin": [{"atom": "O", "its_metals_(and_how_many_O_each_has)": "Ga at 1.95 Å (5 O), In at 2.29 Å (7 O), In at 2.40 Å (6 O)", "spin": 0.7}, {"atom": "O", "its_metals_(and_how_many_O_each_has)": "Ga at 1.98 Å (5 O), Ga at 2.06 Å (5 O), In at 2.25 Å (7 O), In at 2.30 Å (6 O)", "spin": 0.18, "from_the_first_Å": 2.38}], "from_the_chosen_site_Å": 2.85, "from_the_other_charges'_forms_Å": {"+2": 4.5}, "film's_change": {"furthest_move": "O by 0.30 Å", "bonds_made": "1 In–O"}, "formation_energy_eV": {"HSE06, relaxed": 2.48}}}], "between_the_charges'_forms_in_r²SCAN_Å": {"+2 and +1": 4.4}, "levels_from_the_conduction_edge_eV": {"(+2/0)": {"r²SCAN": -1.81, "HSE06": -1.99, "DD-PBE0": -2.43, "HISS": -2.43, "HSE06, relaxed": -2.0}, "(+2/+1)": {"r²SCAN": -1.63, "HSE06": -1.49, "DD-PBE0": -1.9, "HISS": -1.79, "HSE06, relaxed": -1.53}, "(+1/0)": {"r²SCAN": -2.0, "HSE06": -2.49, "DD-PBE0": -2.97, "HISS": -3.07, "HSE06, relaxed": -2.48}}, "those_levels_over_the_valence_edge_eV": {"(+2/0)": {"r²SCAN": 0.17, "HSE06": 1.05, "DD-PBE0": 1.63, "HISS": 1.57, "HSE06, relaxed": 1.08}, "(+2/+1)": {"r²SCAN": 0.35, "HSE06": 1.54, "DD-PBE0": 2.17, "HISS": 2.22, "HSE06, relaxed": 1.56}, "(+1/0)": {"r²SCAN": -0.02, "HSE06": 0.55, "DD-PBE0": 1.09, "HISS": 0.93, "HSE06, relaxed": 0.61}}, "correlation_energy_U,_the_second_electron's_level_less_the_first's_eV": {"r²SCAN": -0.37, "HSE06": -1.0, "DD-PBE0": -1.07, "HISS": -1.29, "HSE06, relaxed": -0.95}, "notes": ["In r²SCAN the level (+1/0) is under the valence edge, so that charge's holes would rather be in the band."], "note_on_the_runs": "A run of rough relaxations has up to four, with the time of all and the steps of the longest.", "run_times": ["rough r²SCAN relaxations of a search, in our DFT code, 33 runs (180 atoms): 145 to 2,779 s each on 4 vCPUs (AMD EPYC, Intel Xeon).", "relaxations with a learned potential, and not DFT (180 atoms): 7 s on one shared H100.", "r²SCAN relaxation and single point, in our DFT code, 3 runs (180 atoms): 217 to 480 s each on 8 vCPUs (AMD EPYC).", "single points in HSE06, DD-PBE0, HISS, with the search for lower states, in our DFT code, 2 runs (180 atoms): 42 to 101 s each on one H100.", "HSE06 relaxation and single point, in our DFT code, 4 runs (180 atoms): 22 to 54 s each on one H100.", "r²SCAN force constants by finite differences, in our DFT code, 2 runs (180 atoms): 198 to 519 s each on 8 vCPUs (AMD EPYC).", "single points in HSE06, DD-PBE0, HISS, with the search for lower states, in our DFT code (180 atoms): 1,153 s on 16 vCPUs (Intel Xeon).", "single points in r²SCAN, HSE06, DD-PBE0, HISS, with the search for lower states, in our DFT code (180 atoms): 3,346 s on 32 vCPUs (AMD EPYC).", "single points in HSE06, with the search for lower states, in our DFT code (180 atoms): 42 s on one H100."]}